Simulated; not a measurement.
{"formula": "La3Al4Ge6", "space_group": "P-3m1", "property": "relaxed structure and formation energy", "method": {"name": "r²SCAN", "program": "dft", "known_error": "On alloys and other crystals with few anions or none in our tests, it missed measured formation enthalpies by 0.05 eV per atom and volumes by 1.5% on average. Its competing phases and elements may have used any of our builds. Put on one zero, their energies agreed within 0.13 meV per atom in nine of ten, but about one magnetic run in fifty ended in another state."}, "notes": ["A learned potential took the relaxation's first steps, and DFT finished it. No distortion of lower symmetry was looked for, except any that an order of spins or orbitals brings, so the crystal may be unstable against one.", "The hull is built from a list of measured and predicted phases of these elements, in the same method. Most of those were relaxed by a learned potential and then loosely by DFT, which in a few left the potential's cell as it was.", "The states at the Fermi level are averaged over about 0.1 eV.", "A label such as La1 counts that element's sites, in the structure's order.", "The formation energy is relative to double hcp La, fcc Al and diamond Ge.", "Our list of phases has no other structure of this formula, so none was compared."], "values": {"formation_energy_eV_per_atom": -0.596, "energy_above_hull_meV_per_atom": 3, "cohesive_energy_eV_per_atom": 4.4, "band_gap_eV": 0.0, "states_at_fermi_level_per_eV_per_atom": 0.36, "unenhanced_sommerfeld_coefficient_mJ_per_K2_per_mol_of_atoms": 0.86, "density_g_per_cm3": 5.37, "volume_Å3_per_atom": 22.85, "magnetic_order": "none", "dimensions_of_bonding": 3, "is_polar": false, "nearest_neighbours_Å": {"Ge–Ge": 2.51, "Al–Ge": 2.55, "La–Ge": 3.14}, "neighbours": {"La1": "6 Ge at 3.14 Å and 6 Al at 3.57 Å", "La2": "9 Ge (6 at 3.18 and 3 at 3.39 Å) and 3 Al at 3.63 Å", "Al1 and Al2": "4 Ge at 2.55 to 2.57 Å, 3 Al at 3.13 Å and 3 La at 3.57 to 3.63 Å", "Ge1 and Ge3": "4 Al at 2.55 to 2.57 Å and 3 La at 3.14 to 3.18 Å", "Ge2": "3 Ge at 2.51 Å and 6 La (3 at 3.18 and 3 at 3.39 Å)"}, "lowest_mixture_of_other_formulas": [{"formula": "LaAl2Ge2", "space_group": "P-3m1", "share_of_atoms": 0.769, "formation_energy_eV_per_atom": -0.549, "structure_is_from": "the Materials Project"}, {"formula": "La6Ge11", "space_group": "P2_1/c", "share_of_atoms": 0.218, "formation_energy_eV_per_atom": -0.808, "structure_is_from": "the Materials Project"}, {"formula": "Ge", "share_of_atoms": 0.013}], "energy_above_that_mixture_meV_per_atom": 3}, "structure": {"cell": {"a": 4.308, "c": 18.486}, "sites": [["La", "1a", 0, 0, 0], ["La", "2c", 0, 0, 0.3844], ["Al", "2d", "1/3", "2/3", 0.1385], ["Al", "2d", "1/3", "2/3", 0.7585], ["Ge", "2d", "1/3", "2/3", 0.2776], ["Ge", "2d", "1/3", "2/3", 0.5087], ["Ge", "2d", "1/3", "2/3", 0.8964]], "relaxed_in": "r²SCAN", "before_relaxation": {"source": "a guess, made by putting other elements into another crystal's structure, and relaxing or resizing it with learned potentials", "space_group": "P-3m1", "cell": {"a": 4.3, "c": 18.404}, "sites": [["La", "1a", 0, 0, 0], ["La", "2c", 0, 0, 0.3845], ["Al", "2d", "1/3", "2/3", 0.1386], ["Al", "2d", "1/3", "2/3", 0.7561], ["Ge", "2d", "1/3", "2/3", 0.2783], ["Ge", "2d", "1/3", "2/3", 0.5102], ["Ge", "2d", "1/3", "2/3", 0.8963]]}}, "notes_on_the_results": {"notes": ["The relaxed crystal is itself among the listed phases, one built by analogy with a form of La₃Al₄Si₆.", "No lower state came from starting with parallel or opposed spins."]}, "run_times": {"relaxation_and_ground_state": ["The learned potential PET-MAD, first guess at the structure, which DFT may not use (13 atoms): 13 s on 4 vCPUs (AMD EPYC).", "r²SCAN single point, 7 runs (13 atoms): from 6 s (144 k-points, light settings) to 15 s (144 k-points, spin-polarised, light settings) on 4 vCPUs (AMD EPYC), summing to 78 s.", "r²SCAN single point, 4 runs: from 8 s (13 atoms, 441 k-points) to 19 s (26 atoms, 72 k-points, spin-polarised, light settings) on 16 vCPUs (AMD EPYC), summing to 52 s.", "r²SCAN relaxation (13 atoms, 162 k-points, 6 steps): 12 s on 16 vCPUs (AMD EPYC).", "r²SCAN single point with band energies (13 atoms, 225 k-points, bands at 111 k-points): 16 s on 16 vCPUs (AMD EPYC).", "Together these used 27 vCPU-minutes."]}}